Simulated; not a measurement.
{"formula": "SrMg2NiF8", "space_group": "Cmmm", "property": "effective masses", "method": {"name": "r²SCAN+U without spin–orbit coupling or phonons, as the bare bands' conductivity masses, averaged over each edge's carriers at 300 K", "program": "The DFT code and BoltzTraP2 26.3.1"}, "notes": ["A carrier's mass is the harmonic mean over directions.", "The distance to the next band is the least at one k-point, among the states within 0.1 eV of the edge.", "The masses are averaged over magnetic domains.", "The moments are held in their order, which a real crystal may have lost at 300 K. Another order, even of nearly the same energy, can halve or double a heavy mass.", "Values are capped at 50 mₑ. A heavier mass is only rough, and the interpolation's noise can make it far too light.", "These masses can depend strongly on the U, and with the same U two codes differed by a quarter in one of our tests. Real carriers in such a crystal may hop as small polarons, which are left out.", "The remaining notes are on the crystal's structure and ground state.", "In our tests on five chlorides and bromides, the gap in r²SCAN with a U was up to 1.5 eV too narrow. We have tested no fluoride, whose gap may be several eV too narrow.", "r²SCAN+U can choose the wrong magnetic order, or give one to a crystal that really has none."], "caution": "Some of these results are doubtful; see the notes after them.", "structure": {"cell": {"a": 6.789, "b": 7, "c": 6.477}, "sites": [["Sr", "2a", 0, 0, 0], ["Mg", "4l", 0, 0.5, 0.2648], ["Ni", "2d", 0, 0, 0.5], ["F", "4i", 0, 0.3327, 0], ["F", "4j", 0, 0.3014, 0.5], ["F", "8o", 0.2129, 0, 0.2864]], "relaxed_in": "r²SCAN+U (U = 2.4 eV on Ni)", "starting_structure": "a calculated one from the Alexandria database"}, "values": {"electron_mass_mₑ": "over 50", "electron_masses_by_direction_mₑ": {"along a": "over 50", "along b": "over 50", "along c": "over 50"}, "electron_density_of_states_mass_mₑ": 28, "effective_density_of_conduction_states_at_300_K_per_cm3": 3.6e+21, "distance_to_the_next_conduction_band_of_its_spin_eV": 0.18, "hole_mass_mₑ": 23, "hole_masses_by_direction_mₑ": {"along b": 15, "along a": 16, "along c": "over 50"}, "hole_density_of_states_mass_mₑ": 15, "effective_density_of_valence_states_at_300_K_per_cm3": 1.5e+21, "distance_to_the_next_valence_band_of_its_spin_eV": 0.04}, "ground_state": {"method": "r²SCAN+U", "program": "dft", "energy_above_hull_meV_per_atom": 94, "magnetic_order": "antiferromagnetic", "kind_of_order_is_decided_in_this_method": false}, "notes_on_the_results": {"notes": ["Electrons: 190 mₑ along a, 200 along b and 630 along c, with a harmonic mean of 250. Their density-of-states mass, with all bands and valleys, is 27.6 mₑ. At the edge's own wavevector, the next band of its spin lies 0.19 eV higher. Among the states within 0.1 eV of the edge, that vertical distance falls to about 0.18 eV.", "Holes: 15.2 mₑ along b, 15.7 along a and 370 along c, with a harmonic mean of 22.7. Their density-of-states mass, with all bands and valleys, is 15.0 mₑ. At the edge's own wavevector, the next band of its spin lies 0.13 eV lower. Among the states within 0.1 eV of the edge, that vertical distance falls to about 0.04 eV.", "The magnetic cell is twice as large as the crystal's primitive cell. That folds the bands, so the next band can be the same one, brought from another wavevector.", "The remaining notes are on the crystal's structure and ground state.", "The magnetic order is undecided, since the lowest states are too close to rank with confidence.", "The gap depends on the order: in r²SCAN+U and on the same k-points, another state, with a net moment of 2.0 μB per formula unit, has a gap that is 0.14 eV narrower."], "on_the_method": {"known_error": "We have no test on magnets or on bands as narrow as its electrons' and holes', whose masses depend strongly on the functional and the U, and whose real carriers often hop as small polarons."}}, "run_times": {"this_property": ["r²SCAN+U single point with band energies, 5 runs (24 atoms, 128 k-points, spin-polarised): from 18 s (bands at 1 k-point) to 69 s (bands at 320 k-points) on 16 vCPUs, summing to 4.2 min.", "BoltzTraP2, band interpolation and Boltzmann transport (24 atoms, 14 bands, 178 irreducible k-points): 8 s on 4 vCPUs (AMD EPYC).", "Together these used 67 vCPU-minutes."]}}